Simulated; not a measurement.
{"formula": "MgIn2GeO6", "space_group": "R3", "property": "infrared spectrum", "method": {"name": "r²SCAN, from the harmonic vibrations at Γ and the Born charges", "program": "dft", "known_error": "In our tests of r²SCAN on 200 measured infrared and Raman lines of 41 crystals, half of the frequencies were within 1.6% and nine in ten within 7%, soft ones worst, but no intensity was compared with a measurement."}, "notes": ["By symmetry, the optical modes are 9A + 9E, seen in both Raman and infrared spectra.", "Only a few kinds of bond are examined in naming a mode's motion, so it may also stretch others.", "The lines are at their harmonic, transverse frequencies. Stability away from Γ wasn't calculated. Intensities are areas, averaged over directions and for a mole of the formula as it's written. A relative one has the largest as 100. Brackets give the direction of the field that is absorbed. Only the main shares of the kinetic energy are given.", "The remaining notes are on the crystal's structure and ground state.", "The gap in r²SCAN is typically 20 to 30% too narrow, by our tests."], "values": {"infrared_active_lines": 18, "strongest_line_cm-1": 472, "its_intensity_km_per_mol": 2113, "total_intensity_km_per_mol": 6921, "highest_polar_longitudinal_frequency_cm-1": 679, "lines": [{"frequency_cm-1": 143, "symmetry": "A (∥ c)", "relative_intensity": 0, "raman_active": true, "kinetic_energy": "In 82%"}, {"frequency_cm-1": 183, "symmetry": "E (⊥ c)", "relative_intensity": 0, "raman_active": true, "kinetic_energy": "In 90%"}, {"frequency_cm-1": 206, "symmetry": "A (∥ c)", "relative_intensity": 15, "raman_active": true, "kinetic_energy": "In 50%, O 26%, Ge 16%"}, {"frequency_cm-1": 242, "symmetry": "E (⊥ c)", "relative_intensity": 10, "raman_active": true, "kinetic_energy": "In 39%, Ge 34%, O 21%"}, {"frequency_cm-1": 291, "symmetry": "E (⊥ c)", "relative_intensity": 2, "raman_active": true, "kinetic_energy": "O 90%"}, {"frequency_cm-1": 304, "symmetry": "A (∥ c)", "relative_intensity": 40, "raman_active": true, "kinetic_energy": "Mg 61%, O 35%"}, {"frequency_cm-1": 322, "symmetry": "E (⊥ c)", "relative_intensity": 15, "raman_active": true, "kinetic_energy": "Mg 55%, O 34%"}, {"frequency_cm-1": 346, "symmetry": "E (⊥ c)", "relative_intensity": 34, "raman_active": true, "kinetic_energy": "O 69%, Ge 21%"}, {"frequency_cm-1": 365, "symmetry": "A (∥ c)", "relative_intensity": 14, "raman_active": true, "kinetic_energy": "Ge 45%, O 25%, Mg 22%"}, {"frequency_cm-1": 422, "symmetry": "E (⊥ c)", "relative_intensity": 56, "raman_active": true, "kinetic_energy": "O 83%"}, {"frequency_cm-1": 434, "symmetry": "A (∥ c)", "relative_intensity": 0, "raman_active": true, "kinetic_energy": "O 97%"}, {"frequency_cm-1": 468, "symmetry": "A (∥ c)", "relative_intensity": 24, "raman_active": true, "kinetic_energy": "O 97%"}, {"frequency_cm-1": 472, "symmetry": "E (⊥ c)", "relative_intensity": 100, "raman_active": true, "kinetic_energy": "O 81%", "motion": "stretches Ge–O"}, {"frequency_cm-1": 539, "symmetry": "A (∥ c)", "relative_intensity": 11, "raman_active": true, "kinetic_energy": "O 97%", "motion": "stretches Ge–O"}, {"frequency_cm-1": 540, "symmetry": "E (⊥ c)", "relative_intensity": 3, "raman_active": true, "kinetic_energy": "O 98%"}, {"frequency_cm-1": 619, "symmetry": "A (∥ c)", "relative_intensity": 0, "raman_active": true, "kinetic_energy": "O 100%"}, {"frequency_cm-1": 638, "symmetry": "E (⊥ c)", "relative_intensity": 1, "raman_active": true, "kinetic_energy": "O 97%"}, {"frequency_cm-1": 666, "symmetry": "A (∥ c)", "relative_intensity": 0, "raman_active": true, "kinetic_energy": "O 99%", "motion": "stretches Ge–O"}]}, "structure": {"cell": {"a": 5.249, "c": 13.837}, "sites": [["Mg", "3a", 0, 0, 0], ["In", "3a", 0, 0, 0.2176], ["In", "3a", 0, 0, 0.721], ["Ge", "3a", 0, 0, 0.5081], ["O", "9b", 0.0279, 0.7296, 0.5987], ["O", "9b", 0.0505, 0.3363, 0.1054]], "relaxed_in": "r²SCAN", "starting_structure": "a calculated one from the Alexandria database"}, "ground_state": {"method": "r²SCAN", "program": "dft", "energy_above_hull_meV_per_atom": 42, "magnetic_order": "none"}, "notes_on_the_results": {"notes": ["The Born charges, as means over directions and each element's atoms, are 2.20 for Mg, 3.34 for In, 3.92 for Ge and −2.13 for O. A line's dipole needn't follow from the mean Born charges, since their principal values run from −2.69 to −1.62 for O."]}, "run_times": {"this_property": ["r²SCAN DFPT Γ-point phonons, permittivity and Born charges with their ground state (10 atoms, 5×5×5 k-mesh, further k-points of its own for the field's response): 40 s on 16 vCPUs (Intel Xeon)."]}}